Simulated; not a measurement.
{"formula": "FeSb3(PO4)4", "space_group": "Pm", "property": "electric field gradients and quadrupole couplings", "method": {"name": "r²SCAN+U (U = 2.5 eV on Fe)", "program": "dft", "known_error": "In our tests on 74 crystals, none a known magnet or with a U, 83 quadrupole couplings lay typically 10% from the measured ones, but small ones can be far off, and in four salts with nearly degenerate d orbitals Fe's Mössbauer splittings were mostly 1.6 to 3 times too large."}, "notes": ["The gradients are for atoms at rest. Vzz is the tensor's principal value of largest size. A coupling is the size of eQVzz/h, for the isotope's tabulated quadrupole moment Q (Stone, IAEA, INDC(NDS)-0833, 2021). A site's number counts its element's sites in the structure's order.", "Spin–orbit coupling is left out, which can move the gradients at and beside Sb. In our tests it moved some heavy elements' by next to nothing, and Bi's in Bi₂Se₃ by over half.", "The gradients are those of the magnetic state, whose order, uneven filling of the orbitals or slight distortion can give a site a gradient or an asymmetry that the structure's symmetry forbids. Where it makes a site's atoms differ, the largest is given. An NQR line leaves out the hyperfine field of that order, which would split it.", "The remaining notes are on the crystal's structure and ground state.", "In our tests on oxides, the gap in r²SCAN with a U missed measured ones by 0.5 eV on average, and was about as often too wide as too narrow.", "r²SCAN+U can choose the wrong magnetic order, or give one to a crystal that really has none."], "values": {"sites": {"Fe": {"Vzz_1e21_V_per_m2": -10.3, "asymmetry": 0.74}, "Sb1": {"Vzz_1e21_V_per_m2": -34.4, "asymmetry": 0.17, "Vzz_axis": "at 34° to its shortest bond (to O)", "isotope": "121Sb", "quadrupole_coupling_size_MHz": 451, "highest_NQR_line_MHz": 135}, "Sb2": {"Vzz_1e21_V_per_m2": -31.4, "asymmetry": 0.19, "Vzz_axis": "at 33° to its shortest bond (to O)", "isotope": "121Sb", "quadrupole_coupling_size_MHz": 412, "highest_NQR_line_MHz": 123}, "Sb3": {"Vzz_1e21_V_per_m2": 17.0, "asymmetry": 0.33, "Vzz_axis": "at 85° to its shortest bond (to O)", "isotope": "121Sb", "quadrupole_coupling_size_MHz": 223, "highest_NQR_line_MHz": 65.5}, "P1": {"Vzz_1e21_V_per_m2": -1.27, "asymmetry": 0.74}, "P2": {"Vzz_1e21_V_per_m2": 2.74, "asymmetry": 0.42}, "P3": {"Vzz_1e21_V_per_m2": 2.46, "asymmetry": 0.64}, "P4": {"Vzz_1e21_V_per_m2": -2.81, "asymmetry": 0.77}, "O1": {"Vzz_1e21_V_per_m2": 9.48, "asymmetry": 0.23, "isotope": "17O", "quadrupole_coupling_size_MHz": 5.87, "highest_NQR_line_MHz": 1.74}, "O2": {"Vzz_1e21_V_per_m2": 11.0, "asymmetry": 0.46, "isotope": "17O", "quadrupole_coupling_size_MHz": 6.8, "highest_NQR_line_MHz": 1.97}, "O3": {"Vzz_1e21_V_per_m2": 10.2, "asymmetry": 0.15, "isotope": "17O", "quadrupole_coupling_size_MHz": 6.34, "highest_NQR_line_MHz": 1.89}, "O4": {"Vzz_1e21_V_per_m2": 12.4, "asymmetry": 0.44, "isotope": "17O", "quadrupole_coupling_size_MHz": 7.69, "highest_NQR_line_MHz": 2.23}, "O5": {"Vzz_1e21_V_per_m2": 10.1, "asymmetry": 0.48, "isotope": "17O", "quadrupole_coupling_size_MHz": 6.24, "highest_NQR_line_MHz": 1.8}, "O6": {"Vzz_1e21_V_per_m2": 7.96, "asymmetry": 0.1, "isotope": "17O", "quadrupole_coupling_size_MHz": 4.93, "highest_NQR_line_MHz": 1.47}, "O7": {"Vzz_1e21_V_per_m2": 11.1, "asymmetry": 0.75, "isotope": "17O", "quadrupole_coupling_size_MHz": 6.9, "highest_NQR_line_MHz": 1.9}, "O8": {"Vzz_1e21_V_per_m2": 11.0, "asymmetry": 0.36, "isotope": "17O", "quadrupole_coupling_size_MHz": 6.78, "highest_NQR_line_MHz": 1.99}, "O9": {"Vzz_1e21_V_per_m2": 9.88, "asymmetry": 0.48, "isotope": "17O", "quadrupole_coupling_size_MHz": 6.12, "highest_NQR_line_MHz": 1.76}, "O10": {"Vzz_1e21_V_per_m2": 8.5, "asymmetry": 0.39, "isotope": "17O", "quadrupole_coupling_size_MHz": 5.26, "highest_NQR_line_MHz": 1.53}, "O11": {"Vzz_1e21_V_per_m2": -9.1, "asymmetry": 0.58, "isotope": "17O", "quadrupole_coupling_size_MHz": 5.63, "highest_NQR_line_MHz": 1.6}, "O12": {"Vzz_1e21_V_per_m2": -8.9, "asymmetry": 0.78, "isotope": "17O", "quadrupole_coupling_size_MHz": 5.51, "highest_NQR_line_MHz": 1.51}}}, "structure": {"cell": {"a": 4.979, "b": 6.547, "c": 9.931, "beta": 96.97}, "sites": [["Fe", "1a", 0.0132, 0, -0.0032], ["Sb", "1a", 0.0824, 0, 0.4424], ["Sb", "1b", 0.5879, 0.5, 0.1082], ["Sb", "1b", 0.6787, 0.5, 0.5931], ["P", "1a", 0.6054, 0, 0.1762], ["P", "1a", 0.6871, 0, 0.6853], ["P", "1b", 0.0245, 0.5, 0.8977], ["P", "1b", 0.0808, 0.5, 0.3726], ["O", "1a", 0.2979, 0, 0.1532], ["O", "1a", 0.6961, 0, 0.3295], ["O", "1a", 0.7706, 0, 0.8386], ["O", "1a", 0.9589, 0, 0.6219], ["O", "1b", 0.0159, 0.5, 0.742], ["O", "1b", 0.3848, 0.5, 0.3816], ["O", "1b", 0.7226, 0.5, 0.9277], ["O", "1b", 0.9664, 0.5, 0.2231], ["O", "2c", 0.163, 0.3041, 0.9584], ["O", "2c", 0.5227, 0.1895, 0.6388], ["O", "2c", 0.7339, 0.1785, 0.1039], ["O", "2c", 0.9657, 0.3198, 0.452]], "relaxed_in": "r²SCAN+U (U = 2.5 eV on Fe)", "starting_structure": "a calculated one from the Alexandria database"}, "ground_state": {"method": "r²SCAN+U", "program": "dft", "energy_above_hull_meV_per_atom": 73, "magnetic_order": "antiferromagnetic"}, "notes_on_the_results": {"notes": ["By Löwdin's projections, Sb1's p orbital along the axis of Vzz holds 0.73 electrons, and the two across it 0.47 each on average; Sb2's p orbital along the axis of Vzz holds 0.69 electrons, and the two across it 0.48 each on average; Sb3's p orbital along the axis of Vzz holds 0.42 electrons, and the two across it 0.52 each on average. These counts move charge from anions to cations, so they compare only between sites with like neighbours, and to about 0.03 electron. In our tests such counts followed large changes of a gradient, but not always those of about 10%."]}, "run_times": {"this_property": ["r²SCAN+U single point with electric field gradients (48 atoms, 60 k-points, spin-polarised): 51 s on 16 vCPUs (AMD EPYC).", "r²SCAN+U single point (48 atoms, 60 k-points, spin-polarised): 1.9 min on 16 vCPUs (AMD EPYC).", "Together these used 44 vCPU-minutes."]}}